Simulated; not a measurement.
{"formula": "HfZrTa2Sn2", "space_group": "I4mm", "property": "plasma frequency and Fermi velocity", "method": {"name": "r²SCAN", "program": "The DFT code and BoltzTraP2 26.3.1", "known_error": "In our tests on 28 metals, its plasma frequencies missed the measured ones by 13% in the median and were mostly too high, most of all in the magnets Fe and FeSn, at 1.7 and 2.6 times the measured."}, "notes": ["BoltzTraP2 interpolated the bands from 387 irreducible k-points. The sums over the Fermi surface are at 300 K, without spin–orbit coupling. The plasma frequency is Drude's, unscreened. All electrons are taken to have one mean free path λ, which isn't calculated. Correlations that make electrons heavier are left out."], "structure": {"cell": {"a": 4.052, "c": 15.323}, "sites": [["Hf", "2a", 0, 0, 0], ["Zr", "2a", 0, 0, 0.3396], ["Ta", "4b", 0, 0.5, 0.1685], ["Sn", "2a", 0, 0, 0.5308], ["Sn", "2a", 0, 0, 0.8072]], "relaxed_in": "r²SCAN", "starting_structure": "a calculated one from the Open Quantum Materials Database"}, "values": {"plasma_frequency_eV": 3.75, "rms_fermi_velocity_1e5_m_per_s": 5.12, "resistivity_times_mean_free_path_1e-16_ohm_m2": 18.6, "lowest_plasma_frequency_eV": 3.53, "highest_plasma_frequency_eV": 3.85, "resistivity_times_mean_free_path_along_best_axis_1e-16_ohm_m2": 18.3, "resistivity_times_mean_free_path_along_worst_axis_1e-16_ohm_m2": 19.3}, "ground_state": {"method": "r²SCAN", "program": "dft", "energy_above_hull_meV_per_atom": 18, "magnetic_order": "none"}, "notes_on_the_results": {"notes": ["The plasma frequency is 3.85 eV in the ab plane and 3.53 along c, with a root mean square of 3.75. On their own k-mesh, these sums have 0.43 states per eV and atom at the Fermi level.", "The resistivity times λ is 18.3 × 10⁻¹⁶ Ω m² in the ab plane and 19.3 along c, with a harmonic mean of 18.6."]}, "run_times": {"this_property": ["r²SCAN single point with band energies, 2 runs (6 atoms, 400 k-points): 17 s (bands at 65 k-points) and 28 s (bands at 161 k-points) on 4 vCPUs (AMD EPYC).", "r²SCAN single point with band energies, 3 runs (6 atoms, 400 k-points): from 15 s to 18 s (both of those: bands at 320 k-points) on 16 vCPUs (AMD EPYC), summing to 48 s.", "BoltzTraP2, band interpolation and Boltzmann transport, 3 runs (6 atoms, 4 bands): from 3 s (65 irreducible k-points) to 6 s (387 irreducible k-points) on 4 vCPUs (AMD EPYC), summing to 13 s.", "Together these used 17 vCPU-minutes."]}}